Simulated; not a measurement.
{"formula": "CuInSnSe4", "space_group": "I-4", "property": "band gap", "method": {"name": "HSE06, without phonons or spin–orbit coupling, but for the values that name the coupling", "program": "dft", "known_error": "In our tests on 80 compounds of Cu or Ag, HSE06 missed the measured gap by 0.35 eV on average, and was usually too narrow."}, "notes": ["The change that spin–orbit coupling makes to the gap is from HSE06 made self-consistent with it."], "structure": {"cell": {"a": 5.715, "c": 11.284}, "sites": [["Cu", "2a", 0, 0, 0], ["In", "2b", 0, 0, 0.5], ["Sn", "2c", 0, 0.5, 0.25], ["Se", "8g", 0.2154, 0.2548, 0.8693]], "relaxed_in": "r²SCAN+rVV10", "starting_structure": "a calculated one from the Materials Project"}, "values": {"band_gap_eV": 1.26, "gap_type": "direct", "valence_top_at": "Γ", "conduction_bottom_at": "Γ", "least_direct_gap_eV": 1.26, "band_gap_with_spin_orbit_eV": 1.16, "least_direct_gap_with_spin_orbit_eV": 1.16}, "measured": ["Measured on CuInSnSe4 (tetragonal): band gap 0.71 eV."], "ground_state": {"method": "r²SCAN+rVV10", "program": "dft", "energy_above_hull_meV_per_atom": 14, "band_gap_eV": 0.61, "band_gap_with_spin_orbit_eV": 0.54, "magnetic_order": "none"}, "run_times": {"this_property": ["HSE06 single point with band energies (7 atoms, 75 k-points, bands at 3 k-points): 22 s on 16 vCPUs (AMD EPYC).", "HSE06 single point (7 atoms, 16 k-points): 7 s on 16 vCPUs (AMD EPYC).", "HSE06+SOC single point (7 atoms, 16 k-points): 21 s on 16 vCPUs (AMD EPYC).", "Together these used 13 vCPU-minutes."]}}